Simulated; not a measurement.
{"formula": "BaTe2O6", "space_group": "Cmcm", "property": "surface energy and band edges", "of": {"face": "(0 1 0)", "termination": "Ba, with O at 0.67 Å and 4 O at 2.25 Å beneath it as cut"}, "method": {"name": "r²SCAN on a slab, with HSE06 for the band edges that are marked so", "program": "dft", "known_error": "In our tests on ten faces, ionisation energies were on average 0.4 eV off in HSE06 and 0.8 in r²SCAN, and up to 1.1 and 1.7 too low (MgO), and seven faces' affinities 0.3 and 0.4 eV off on average, and up to 0.9 and 1.2; the surface energy is untested."}, "notes": ["The cut isn't flat, but goes round some atoms.", "The cut breaks 19.4 Ba–O (3.02 Å) bonds per nm², for the two new faces together.", "The slab is bare and stoichiometric. A learned potential (PET-OMat) chose its cut and starting positions, from which r²SCAN relaxed it, with its middle held. A reconstruction may have been missed.", "The values leave out spin–orbit coupling.", "The remaining notes are on the crystal's structure and ground state.", "The gap in r²SCAN is typically 20 to 30% too narrow, by our tests."], "values": {"surface_energy_J_per_m2": 0.7, "ionisation_energy_eV": 3.32, "electron_affinity_eV": 0.8, "ionisation_energy_hse06_eV": 3.87, "electron_affinity_hse06_eV": 0.54, "gap_at_face_eV": 2.52, "tensile_surface_stress_averaged_over_directions_N_per_m": -1.0, "outer_atoms_move_out_from_slab_middle_A": {"Ba": -0.45}}, "structure": {"cell": {"a": 5.598, "b": 12.87, "c": 7.363}, "sites": [["Ba", "4c", 0, 0.2796, 0.25], ["Te", "4a", 0, 0, 0], ["Te", "4c", 0, 0.5852, 0.25], ["O", "4c", 0, 0.7272, 0.25], ["O", "4c", 0, 0.953, 0.25], ["O", "16h", 0.2362, 0.1051, 0.0449]], "relaxed_in": "r²SCAN", "starting_structure": "a calculated one from the Materials Project", "slab": {"atoms": 54, "thickness_A": 19.3, "surface_cell": {"a": 5.6, "b": 7.36, "gamma": 90.0}}}, "ground_state": {"method": "r²SCAN", "program": "dft", "energy_above_hull_meV_per_atom": 0, "magnetic_order": "none"}, "run_times": {"this_property": ["The learned potential PET-OMat, first guess at the structure, which DFT may not use (18 atoms): 8 s on 4 vCPUs (Intel Xeon).", "The learned potential PET-OMat, screening and relaxations of candidate slabs, 3 runs (at most 128 atoms): from 96 s (1 face) to 13 min (13 faces) on 16 vCPUs, summing to 20 min.", "r²SCAN relaxation in a fixed cell, 2 runs (cell with vacuum, 11 steps): 5 s (54 atoms, 9 k-points) and 7 s (72 atoms, 6 k-points) on one H100 GPU.", "r²SCAN relaxation in a fixed cell, 4 runs (cell with vacuum): from 20 s (36 atoms, 9 k-points, 8 steps) to 2.5 min (108 atoms, 6 k-points, 12 steps) on 16 vCPUs (AMD EPYC), summing to 4.4 min.", "r²SCAN single point, 8 runs: from 13 s (54 atoms, 9 k-points, cell with vacuum) to 9.3 min (108 atoms, 48 k-points, cell with vacuum) on 16 vCPUs (AMD EPYC), summing to 14 min.", "r²SCAN single point, 6 runs: from 5 s (18 atoms, 45 k-points) to 45 s (54 atoms, 4 k-points, cell with vacuum) on 4 vCPUs (AMD EPYC), summing to 2.3 min.", "r²SCAN single point with band energies, 3 runs (cell with vacuum): from 44 s (72 atoms, 9 k-points, bands at 16 k-points) to 3.3 min (108 atoms, 6 k-points, bands at 17 k-points) on 16 vCPUs (AMD EPYC), summing to 4.8 min.", "r²SCAN single point with band energies, 2 runs (18 atoms, bands at 1 k-point): 9 s (36 k-points) and 10 s (45 k-points) on 4 vCPUs (AMD EPYC).", "HSE06 single point with band energies (18 atoms, 45 k-points, bands at 2 k-points): 26 s on 16 vCPUs (AMD EPYC).", "HSE06 single point, 2 runs (cell with vacuum): 5.4 min (36 atoms, 6 k-points) and 28 min (54 atoms, 4 k-points) on 16 vCPUs (AMD EPYC).", "Together these used 21 vCPU-hours and 11 s of an H100.", "These runs were for 3 cuts of its faces together."]}}